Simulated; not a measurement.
{"kind": "the pinning of a ferroelectric domain wall by a point defect", "material": "HfO₂", "phase": "the polar orthorhombic phase (Pca2₁), with its long axis a, its polar and spacer layers of oxygen stacked along b, and its polar axis c. Its non-polar parent is taken as the cubic fluorite", "condition": "on its own relaxed lattice", "wall": "180° wall on (010), with the tetragonal pattern reversed and the polar layers in register, which is locally Pbca", "domains": "B is A under the operation (a,b,−c) about a cation's site of the cubic fluorite. The tetragonal pattern is the oxygen columns' alternating shift along a.", "route": "As the wall moves, the threefold oxygens pass through the cations' plane, into the next tetrahedron along c. A layer that is half switched shears towards the monoclinic phase, and isn't counted as a form of this wall.", "defect": "Si in place of Hf paired with a vacancy of O, neutral", "site": "at (0, 0, 0) and (0.25, −0.25, 0.25) of the non-polar parent's cell. The oxygen's site has 3 cation neighbours in A and 3 in B", "method": "Plane-wave PAW DFT at 0 K, with no applied field and no zero-point energy, in our DFT code, whose builds are named with the runs below. The main method is r²SCAN+rVV10, on whose forces the structures were relaxed. The periodic cell has 168 sites and two walls, and is 35 Å long. Its vectors are held at the clean cell's, midway through a step. The defect repeats every 7.3 Å along the wall, one to 53 Å², and every energy is for that area. One wall was put at 4 places, 5.0 Å apart. At each, the defect began on its own site, wherever the switching had carried that, and its diffusion wasn't searched. Deep in a domain the defect lies 11.9 Å or more from either wall. Each time DFT relaxed it, the learned potential PET-MAD then relaxed 11 shaken copies, and DFT tried the lowest other forms that it found, and those from the wall's other places, if any. PET-MAD also relaxed up to 22 starts each time with one nearby oxygen moved by about 1 Å. DFT tried up to three low forms from those, and any like forms from the other places, short of a hop, which lowered 4 of the 6 structures, by up to 0.11 eV. Switching carries one part of the defect along, and a wall that leaves it behind wasn't calculated. At its lowest place, the host's moves and any empty site count from a clean cell whose wall lies only about there, which can shift them by 0.1 Å or more. A climbing elastic band joins each place to the next. It began on the clean wall's path, and on another too where PET-MAD found a lower one from other orders of the moving rows. Those bands passed a lower form, which was relaxed as a further place, without shaken copies. Its band was split there, and the parts were relaxed again. The values in r²SCAN, PBEsol, LDA and HSE06 are single points on the main method's structures, stretched to each one's own lattice, which tend to agree better than separate relaxations would. Our DFT code's energies are on a shifted 2×2×1 k-mesh, at a cutoff of 540 eV (510 in HSE06). Its search for lower electronic states was on for each of those points. They began as closed shells, and all of the main method's were also tested with spin.", "numerical_checks": "For 55 cases in AlN, GaN and ZnO, a cell of 1.5 or 2 times the area, with longer columns, changed 54 bindings by 0.012 eV on average (7% of their mean size, and 0.15 eV at most, though some under 0.04 eV rose by half or more), and one by 0.22 eV, or 46% (GaN's N vacancy with a charge of +3, which took another form in the wider cell). But the barrier through the defect, less the clean wall's, fell in 46 of the 47 that have one, on average by about 100% of its mean size, and in nine enough to change its sign. For three defects in PbTiO₃, at 2.25 times the area, those two changes were 27% and 87%. For six at HfO₂'s Pbca wall, at twice the area, they were 7% and 104%, and for a charged vacancy the second changed sign. At another of HfO₂'s (010) walls three bindings fell by 8 to 38%, most for a charged vacancy that had held the wall partway through a step. So barriers, and such bindings, hold only for the cell that is named. Other walls of fluorites, and the niobates, hadn't been compared so. In 16 cases VASP's bindings on the same structures differed by 4% on average. Three times as many shaken copies changed none of 15 defects in AlN, HfO₂ and PbTiO₃ by over 1 meV, but shakes can miss a lower form altogether. Only fluorites can have had such starts, and the method says if they did. ", "series": ["The 180° wall on (010), with the tetragonal pattern reversed and the polar layers in register, which is locally Pbca, moving so that the threefold oxygens pass through the cations' plane, into the next tetrahedron along c, in HfO₂, on its own relaxed lattice, with a defect at (0, 0, 0) and (0.25, −0.25, 0.25) of the non-polar parent's cell, in a supercell of 168 sites, changing the defect", "The 180° wall on (010), with the tetragonal pattern reversed and the polar layers in register, which is locally Pbca, moving so that the threefold oxygens pass through the cations' plane, into the next tetrahedron along c, with Si in place of a cation paired with a vacancy of O, neutral, at (0, 0, 0) and (0.25, −0.25, 0.25) of the non-polar parent's cell, in a supercell of 168 sites, changing the crystal"], "lab_check": "No measured wall energy, barrier or binding energy was found for HfO₂ or ZrO₂, so these values are unchecked. Of the first twelve 180° walls calculated in Hf₀.₅Zr₀.₅O₂, the main method's lowest is the one that is locally Pbca, which is the one that has been imaged (PMC8814215). That is a weak test, since earlier calculations agree. A preprint's line scans find more La at two of HfO₂'s walls than in the domains (arXiv:2603.15041), and our mark, set beforehand, was that La paired with a vacancy binds by over 0.05 eV at more than half of the walls. It does so at four of the six that were calculated, one of them by only 0.07 eV, and the other two give no binding, since the vacancy hops. That too is weak, as it tests only a sign, and our rule for telling a hop was settled after those runs.", "doubts": ["The defect's own distortion blurs where the wall lies, so the wall's places are only numbered, as the bands join them. A wall can slide as it relaxes, and several starts can end as one, so the numbered places needn't be those where it was put, nor evenly spaced."], "frame": "The wall lies in the xy plane, with the domain A above it and B below, and a step moves it upwards, so that B grows. From the non-polar parent, A's cations are shifted against its anions towards +x, and B's towards −x, and at a 90° wall both towards +z as well. A row is a line of atoms along x.", "meanings": "The binding energy is how far the lowest of the wall's places lies below the defect deep in the domain that it prefers. It's about zero or negative for a defect that repels the wall. It's counted from the named site, and another may be far lower even in a domain. The highest climb is the largest rise from any place to a later one as the wall passes, where steps beyond those calculated are taken to have the clean barrier.", "binding_energy_eV": {"r²SCAN+rVV10": -0.022, "r²SCAN": -0.021, "PBEsol": 0.073, "LDA": 0.053, "HSE06": -0.021}, "energy_deep_in_B_less_that_deep_in_A_eV": {"r²SCAN+rVV10": 0.0, "r²SCAN": 0.0, "PBEsol": 0.0, "LDA": 0.001, "HSE06": 0.0}, "clean_wall's_barrier_eV": {"r²SCAN+rVV10": 0.826, "r²SCAN": 0.856, "PBEsol": 0.806, "LDA": 0.84, "HSE06": 0.93}, "barrier_of_the_step_through_the_defect_upwards_and_downwards_eV": {"r²SCAN+rVV10": [0.912, 0.417], "r²SCAN": [0.945, 0.44], "PBEsol": [0.856, 0.406], "LDA": [0.844, 0.406], "HSE06": [0.972, 0.461]}, "highest_climb_to_pass_the_defect_upwards_and_downwards_eV": {"r²SCAN+rVV10": [1.618, 1.618], "r²SCAN": [1.704, 1.704], "PBEsol": [1.531, 1.457], "LDA": [1.468, 1.414], "HSE06": [1.803, 1.803]}, "agreement": "The methods disagree on the sign of the defect's binding energy to the wall, and span 130% of the largest value. The methods agree on the sign of the barrier of the step through the defect, as the mean of its two directions, less the clean wall's, and span 25% of the largest value. The methods agree on the sign of the highest climb to pass the defect, in the harder direction, less the clean wall's barrier, and span 28% of the largest value.", "as_the_wall_passes": {"states": ["defect deep in A", "wall at place 1", "top of band 1", "wall at place 2", "top of band 2", "wall at place 3", "top of band 3", "wall at place 4", "top of band 4", "wall at place 5", "defect deep in B"], "energies_eV": {"r²SCAN+rVV10": [0.0, 0.022, 1.011, 0.087, 1.0, 0.582, 1.289, 0.489, 1.618, 0.053, 0.0], "r²SCAN": [0.0, 0.021, 1.041, 0.113, 1.058, 0.618, 1.347, 0.454, 1.704, 0.052, 0.0], "PBEsol": [0.0, 0.02, 0.978, -0.073, 0.782, 0.376, 1.079, 0.213, 1.457, 0.045, 0.0], "LDA": [0.0, 0.02, 1.012, -0.053, 0.791, 0.385, 1.124, 0.286, 1.415, 0.045, 0.001], "HSE06": [0.0, 0.021, 1.116, 0.161, 1.133, 0.672, 1.47, 0.485, 1.803, 0.05, 0.0]}}, "in_r²SCAN+rVV10": {"clean_wall_energy_mJ_per_m2": -39, "single_domain": {"lattice_Å": {"a": 5.231, "b": 5.018, "c": 5.043}, "change_of_polarisation_as_the_wall_passes_by_Berry_phases_µC_per_cm2": 136.1}, "deep_in_A": {"Si in place of Hf": {"distances_to_the_nearest_counter_ions_Å": [1.67, 1.68, 1.68, 1.69, 2.6, 2.61, 2.85, 3.57], "Bader_charge": 3.3}, "a vacancy of O": {"distances_of_the_nearest_counter_ions_from_the_empty_site_Å": [1.87, 1.88, 2.26, 3.21]}, "from_the_first_part_to_the_second_Å": [0.73, 1.97, -0.84], "furthest_move_of_a_host_atom": "O, by 0.75 Å"}, "deep_in_B": {"Si in place of Hf": {"distances_to_the_nearest_counter_ions_Å": [1.67, 1.68, 1.68, 1.69, 2.6, 2.61, 2.85, 3.57], "Bader_charge": 3.3}, "a vacancy of O": {"distances_of_the_nearest_counter_ions_from_the_empty_site_Å": [1.87, 1.87, 2.26, 3.2]}, "from_the_first_part_to_the_second_Å": [-0.74, 1.97, -0.84], "furthest_move_of_a_host_atom": "O, by 0.76 Å"}, "at_the_lowest_of_the_wall's_places": {"Si in place of Hf": {"distances_to_the_nearest_counter_ions_Å": [1.67, 1.68, 1.68, 1.69, 2.6, 2.61, 2.86, 3.58], "Bader_charge": 3.3}, "a vacancy of O": {"distances_of_the_nearest_counter_ions_from_the_empty_site_Å": [1.87, 1.88, 2.26, 3.22]}, "from_the_first_part_to_the_second_Å": [0.73, 1.97, -0.83], "furthest_move_of_a_host_atom": "O, by 0.75 Å"}}, "from_the_last_filled_level_to_the_first_empty_one_on_the_k-mesh_deep_in_A_deep_in_B_and_at_the_lowest_place_eV": {"r²SCAN+rVV10": [1.58, 1.58, 1.55], "HSE06": [2.24, 2.24, 2.22], "with_the_walls_and_no_defect": {"r²SCAN+rVV10": 5.1, "HSE06": 6.25}}, "structure_in_r²SCAN+rVV10": {"about": "The atoms within 3.9 Å of the first-named part of the defect at the lowest of the wall's places, in Å from it.", "atoms": ["Si 0.000 0.000 0.000", "O 0.849 -0.762 -1.225", "O -0.921 -0.961 1.028", "O 1.125 0.876 0.898", "O -1.206 0.793 -0.873", "O 1.502 -1.658 1.334", "O -1.295 1.543 1.656", "O -1.597 -1.828 -1.509", "Hf 2.405 2.421 -0.096", "Hf -2.365 2.458 0.184", "Hf -2.382 -0.117 2.462", "Hf 2.479 -0.106 2.414", "Hf -2.407 -0.141 -2.502", "Hf 0.025 -2.478 2.452", "Hf 0.074 -2.527 -2.470", "Hf 2.553 -0.119 -2.464", "O 0.736 -0.640 3.444", "Hf 0.131 2.688 -2.455", "O 3.547 0.817 -0.979", "O 1.102 -3.480 -0.985", "Hf -0.012 2.897 2.541", "Hf -2.638 -2.810 -0.096", "Hf 2.679 -2.774 0.184"]}, "run_times": ["r²SCAN+rVV10 relaxation of the unit cell in our DFT code, with starts or steps proposed by the learned potential PET-MAD, and its Berry phases (12 atoms): 73 s on 8 vCPUs (AMD EPYC).", "r²SCAN+rVV10 relaxations and elastic bands of a clean wall in our DFT code, with starts or steps proposed by the learned potential PET-MAD (84 atoms): 2,595 s on 8 vCPUs (AMD EPYC).", "r²SCAN+rVV10 single points in our DFT code, with a search for lower electronic states, 2 runs (84 to 168 atoms): 558 to 1,245 s each on 8 vCPUs (AMD EPYC).", "r²SCAN+rVV10 relaxations and elastic bands of the clean wall in the defect's cell, in our DFT code, with starts or steps proposed by the learned potential PET-MAD (168 atoms): 2,444 s on 16 vCPUs (AMD EPYC).", "r²SCAN+rVV10 relaxations of the defect with the wall at one place, in our DFT code, with starts or steps proposed by the learned potential PET-MAD, 7 runs (167 atoms): 57 to 2,018 s each on 16 vCPUs (AMD EPYC, Intel Xeon).", "r²SCAN+rVV10 relaxations in our DFT code, where the defect's forms at the wall's places differed, from each other's, 3 runs (167 atoms): 5 to 1,687 s each on 16 vCPUs (Intel Xeon).", "a search by the learned potential PET-MAD for forms of the defect with one anion moved far, and r²SCAN+rVV10 relaxations in our DFT code of any low ones, 6 runs (167 atoms): 941 to 2,764 s each on 16 vCPUs (AMD EPYC, AMD EPYC 9755, Intel Xeon, Intel Xeon 6975P-C).", "r²SCAN+rVV10 elastic bands of one step of the wall, in our DFT code, with starts or steps proposed by the learned potential PET-MAD, 3 runs (167 atoms): 2,231 to 12,542 s each on 16 vCPUs (AMD EPYC, Intel Xeon).", "r²SCAN+rVV10 elastic band in our DFT code, repeated with more images, with starts or steps proposed by the learned potential PET-MAD, 2 runs (167 atoms): 1,434 to 1,650 s each on 16 vCPUs (Intel Xeon).", "r²SCAN relaxation of the unit cell in our DFT code, with starts or steps proposed by the learned potential PET-MAD, and its Berry phases (12 atoms): 61 s on 8 vCPUs (AMD EPYC).", "r²SCAN single points in our DFT code, with a search for lower electronic states (168 atoms): 1,211 s on 8 vCPUs (AMD EPYC).", "PBEsol relaxation of the unit cell in our DFT code, with starts or steps proposed by the learned potential PET-MAD, and its Berry phases (12 atoms): 63 s on 8 vCPUs (AMD EPYC).", "PBEsol single points in our DFT code, with a search for lower electronic states (168 atoms): 417 s on 8 vCPUs (AMD EPYC).", "LDA relaxation of the unit cell in our DFT code, with starts or steps proposed by the learned potential PET-MAD, and its Berry phases (12 atoms): 55 s on 8 vCPUs (AMD EPYC).", "LDA single points in our DFT code, with a search for lower electronic states (168 atoms): 275 s on 8 vCPUs (AMD EPYC).", "HSE06 relaxation of the unit cell in our DFT code, with starts or steps proposed by the learned potential PET-MAD (12 atoms): 63 s on 8 vCPUs (AMD EPYC).", "HSE06 single points in our DFT code, with a search for lower electronic states (168 atoms): 107 s on one H200.", "r²SCAN+rVV10 single points in our DFT code, with a search for lower electronic states (167 atoms): 11,078 s on 16 vCPUs (Intel Xeon).", "r²SCAN single points in our DFT code, with a search for lower electronic states (167 atoms): 1,873 s on 16 vCPUs (AMD EPYC).", "PBEsol single points in our DFT code, with a search for lower electronic states (167 atoms): 644 s on 16 vCPUs (Intel Xeon).", "LDA single points in our DFT code, with a search for lower electronic states (167 atoms): 914 s on 16 vCPUs (Intel Xeon).", "HSE06 single points in our DFT code, with a search for lower electronic states (167 atoms): 17,284 s on 16 vCPUs (AMD EPYC)."]}